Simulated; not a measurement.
{"step": "CH3CH(CH3)OH* → CH3CH(CH2)OH* + H*", "covered_by": "CH2CHCH2*, 3 in the cell, or 2.9 a nm²", "face": "Ru(0001)", "about": "Part of a network of reactions for the thermal atomic layer deposition of Ru on itself. The slab was cut from the crystal at rev-vdW-DF2's lattice (a = 2.711, c = 4.276 Å), and is 6.4 Å thick, with its lowest 50% of atoms held. In rev-vdW-DF2's tests of this slab with Cl, CO and an adatom, a finer k-mesh than the energies' moved an energy of adsorption by up to 0.01 eV (0.5%), a wider cell (where the site was the same) by 0.01 eV (0.6%), and more held layers by 0.07 eV (3.3%), where the percentages are of those energies' mean size.", "method": "Plane-wave PAW DFT in our DFT code. rev-vdW-DF2 made the structures and vibrations, from starts that learned potentials proposed, and r²SCAN+rVV10, optB88-vdW and RPBE are single points on those structures. optB88-vdW is close kin to rev-vdW-DF2, so their agreement shows little. RPBE has no dispersion, so it binds large fragments too weakly, to the slab and to each other. A star marks what is adsorbed. Energies are electronic, with no zero-point energy unless they say so. PET-MAD ran with D3 dispersion. The slab is Ru64, with its lowest 32 atoms held, in a cell of 1.02 nm² by 25 Å, with a dipole correction. Its k-mesh is 2×2 shifted for structures and 3×3 shifted for energies, which are extrapolated from a Gaussian smearing of 0.2 eV. Each energy had a search for lower electronic states. rev-vdW-DF2's also tested for a magnet, and the other methods have spin only where it found one. In a bond or a structure the slab's atoms are marked (s) and the layer's (l), and z is from the slab's highest atom under the layer alone. Atoms count as bonded within 1.22 times the sum of their covalent radii plus 0.1 Å, and hollows of different stacking aren't told apart. Wavenumbers are with the slab held still, so by the reduced mass the stretch of a bond to one of its atoms is too low, by up to about half where that atom is much the lighter. The layer is held still too, so the stretch of a heavy atom's bond to one of its light atoms can be several times too low. The layer's copies are spectators, and whatever the equation names is added to them. Every structure has that same count, which stay whole on the slab but are arranged anew, and its energy is taken against the layer alone, as its own search arranged it, which needn't be the lowest way. What is added can squeeze the spectators into the rest of a small cell, which can cost more than on a wide face at this coverage. Only a metal atom that is added, bare or in a complex, may bond to spectators, and not if one of its ligands is their like. Any other bond to one counts as another species, and so as another step. Whether such a layer would form, or last at a process's temperature, isn't tested here. Each reactant and product is at its lowest found, in a cell of its own with the whole layer.", "the_layer_alone_in_rev-vdW-DF2": {"copies_by_their_bonds": {"C to 1 Ru (×3)": 2, "C to 1 Ru; C to 2 Ru (×2)": 1}}, "search": "The learned potential PET-MAD began 18 scans and 40 guesses with the bonds half made, tried tops in 112 further arrangements of the spectators, and refined the lowest. DFT tried 3 of its lowest paths, and a lower one may exist. Moves between sites, of the spectators too, are taken to be faster than the step.", "known_errors": ["Against 15 barriers of small molecules on Ru, Rh, Ir and NiAl, derived from measurements (three are those of functionals that match molecular beams, one of them RPBE), the mean absolute error was 0.41 eV (46% of the mean size) in rev-vdW-DF2, 0.50 (55%) in r²SCAN+rVV10, 0.35 (39%) in optB88-vdW and 0.16 (18%) in RPBE. On average rev-vdW-DF2 put the 7 from the gas 0.56 eV (77%) too low, the 5 splittings on the surface 0.29 eV (31%) too low and the 3 recombinations 0.28 eV (22%) too high. In rev-vdW-DF2, 29 differences between them of over 0.2 eV (0.87 on average) were 58% off, and 86% had the right sign. So rev-vdW-DF2 missed our pass mark (0.2 eV and 25%, with differences under 50% off and 85% right in sign). RPBE met it. Trends between faces are barely tested. No measured case had a halogen, a precursor or a large ligand, or was on Mo or a silicide.", "That check is of clean faces. Among spectators only two values were checked, water's binding among O on Ru and CO's barrier to burning among O on Rh (with 0.44 of a layer, against the measured 0.5), and the mean absolute error was 0.18 eV (20% of the mean size) in rev-vdW-DF2, 0.33 (37%) in r²SCAN+rVV10, 0.18 (21%) in optB88-vdW and 0.27 (30%) in RPBE. These are too few for a pass.", "A lower arrangement may exist. A fragment that is no step's reactant has seldom had such a start.", "Of 161 random states and tops on covered faces, a search twice as long from another seed found one lower by over 0.1 eV for 29 (18%), by 1.12 eV at most, and only a higher one for 25. It found one for 1 of the 2 that had none.", "In 14 random cases with no spin in the narrower cells, VASP's r²SCAN+rVV10 gave the saddles' heights over their two ends within 0.008 eV of this program's on average (1.0% of their mean size), and 0.04 eV at worst."], "outcome": "The top is a saddle that was converged on DFT's forces, with a negative curvature along its mode. DFT relaxations from its two sides gave the structures before and after it. Those could stop at 0.05 eV/Å, so either may be a shelf and no true minimum.", "top_above_the_reactants_eV": {"covered": {"rev-vdW-DF2": 0.82, "r²SCAN+rVV10": 0.74, "optB88-vdW": 0.95, "RPBE": 1.22, "range": "0.48 eV, 51% of their mean size (0.21 eV without RPBE)"}, "clean": {"rev-vdW-DF2": 0.6, "r²SCAN+rVV10": 0.57, "optB88-vdW": 0.71, "RPBE": 0.86}}, "top_above_the_free_molecule_eV": {"covered": {"rev-vdW-DF2": 0.14, "r²SCAN+rVV10": -0.09, "optB88-vdW": 0.16, "RPBE": 1.73, "range": "1.82 eV, 343% of their mean size (0.25 eV without RPBE)", "signs": "differ"}, "clean": {"rev-vdW-DF2": -0.31, "r²SCAN+rVV10": -0.54, "optB88-vdW": -0.25, "RPBE": 0.84}}, "rise_of_the_top_from_the_clean_face_eV": {"rev-vdW-DF2": 0.46, "r²SCAN+rVV10": 0.44, "optB88-vdW": 0.41, "RPBE": 0.89, "range": "0.48 eV, 87% of their mean size (0.05 eV without RPBE)", "signs": "agree"}, "rates": {"about": "By transition-state theory, at kT/h over the highest in free energy of the top and the two sides, with no tunnelling, diffusion or count of equivalent paths. Where two fragments meet, a constant is per site, and is to be multiplied by both coverages. The adsorbate's atoms vibrate harmonically on a rigid slab, with imaginary modes and those under 50 cm⁻¹ raised to that, which understates the entropy of what is loosely bound. They leave out the layer's own vibrations and the entropy of its arrangements. The products apart have no energy here, so no rise to them is counted.", "°C": [200, 300, 400], "forward": {"rev-vdW-DF2_zero_point_change_to_the_top_eV": -0.14, "rev-vdW-DF2_prefactor_over_the_top_at_300_°C_per_s": "7.7e+11", "log10_rate_constant_per_s": {"rev-vdW-DF2": [4.6, 5.9, 6.8], "r²SCAN+rVV10": [5.5, 6.6, 7.5], "optB88-vdW": [3.3, 4.8, 5.9], "RPBE": [0.3, 2.4, 3.8], "range": [5.2, 4.2, 3.7], "range_without_RPBE": [2.2, 1.8, 1.6]}}, "from_the_gas": {"about": "Of an ideal gas that is trapped at every collision, and then either leaves or takes this step, on 15 sites a nm². It assumes a free way to where the path begins, which may be a ready hole in the layer, so the real chance may be orders of magnitude lower.", "collisions_per_site_and_s_at_10_Pa": [10000.0, 9500.0, 8700.0], "log10_chance_per_collision_if_the_way_in_is_free": {"rev-vdW-DF2": [-5.3, -5.1, -5.0], "r²SCAN+rVV10": [-2.8, -3.0, -3.2], "optB88-vdW": [-5.4, -5.3, -5.1], "RPBE": [-22.2, -19.0, -16.8], "range": [19.4, 16.0, 13.6], "range_without_RPBE": [2.6, 2.3, 1.9]}}}, "in_rev-vdW-DF2": {"apart": {"CH3CH(CH3)OH*": "no bond to the slab", "H*": "H to 3 Ru"}, "along_the_path": {"before": {"eV_against_the_top_on_the_structures_mesh": -0.73, "parting_C7–H8_Å": 1.1, "bonded": "O to 1 Ru"}, "top": {"eV_against_the_top_on_the_structures_mesh": 0.0, "parting_C7–H8_Å": 1.5, "bonded": "C to 1 Ru; H to 1 Ru; O to 1 Ru"}, "after": {"eV_against_the_top_on_the_structures_mesh": -0.58, "parting_C7–H8_Å": 2.5, "bonded": "C to 1 Ru; H to 3 Ru; O to 1 Ru"}}, "at_the_top": {"bonds_to_the_slab_Å": {"C7–Ru(s)": [2.33], "H8–Ru(s)": [1.71], "O11–Ru(s)": [2.25]}, "own_bonds_Å": {"C1–C5": 1.52, "C5–C7": 1.51, "C5–O11": 1.46}, "bader_charge_e": -0.16, "bader_charges_e": {"C1": 0.02, "C5": 0.44, "C7": -0.15, "O11": -1.04}, "work_function_eV": {"the_layer_alone": 3.92, "with_it": 3.53}, "wavenumbers_cm-1": "944i 63 106 136 164 201 234 265 379 401 449 488 556 708 822 909 964 1029 1061 1099 1134 1209 1295 1324 1352 1385 1433 1437 1710 2681 2928 2938 2997 3003 3017 3535", "to_the_nearest_spectators_Å": ["H12–H(l) 1.86", "O11–H(l) 2.33", "H10–C(l) 2.56"], "structure_Å": "C1 0.00 0.00 4.23; H2 -0.11 -1.01 4.64; H3 -0.93 0.55 4.43; H4 0.83 0.50 4.74; C5 0.26 -0.08 2.73; H6 -0.61 -0.59 2.23; C7 1.55 -0.77 2.34; H8 1.25 -1.83 1.33; H9 1.73 -1.62 3.01; H10 2.39 -0.08 2.47; O11 0.35 1.27 2.19; H12 -0.50 1.73 2.35; Ru(s) 1.80 -0.88 0.03; Ru(s) 0.48 1.45 -0.05; H(l) -0.82 3.54 2.65; H(l) 1.97 2.89 2.59; C(l) 4.71 -1.13 2.11"}}, "notes": ["CH3CH(CH3)OH* is bound differently on the clean face (O to 1 Ru), so the two faces' values are of unlike states.", "In RPBE the reactant lies above the free molecule at this structure, so barriers and rates from that state mean little there."], "doubts": ["The barrier to getting through the layer from the gas has no estimate here, and may be what limits this step."], "run_times": ["a search for a fragment's layers with the learned potential PET-MAD (136 atoms): 3,846 s on 16 vCPUs (AMD EPYC).", "anneals by molecular dynamics, and relaxations with a learned potential, and not DFT (88 atoms): 125 s on one shared H100.", "relaxations with a learned potential, and not DFT (88 atoms): 2 s on one shared H100.", "rev-vdW-DF2 relaxation of a slab in our DFT code, 4 runs (88 atoms): 64 to 194 s each on 16 vCPUs (AMD EPYC).", "rev-vdW-DF2 single point on a slab in our DFT code, with a search for lower electronic states, 3 runs (88 to 100 atoms): 24 to 403 s each on 16 vCPUs (AMD EPYC, Intel Xeon).", "a search for a fragment's poses with the learned potential PET-MAD (76 atoms): 499 s on 16 vCPUs (AMD EPYC).", "a search for a step's saddles with the learned potential PET-MAD, 2 runs (76 to 100 atoms): 491 to 1,255 s each on 16 vCPUs (AMD EPYC, Intel Xeon).", "a search for a fragment's poses among spectators with the learned potential PET-MAD (100 atoms): 643 s on 16 vCPUs (Intel Xeon).", "rev-vdW-DF2 search for a saddle and its ends in our DFT code, with the learned potential PET-MAD choosing the steps (100 atoms): 2,089 s on 16 vCPUs (Intel Xeon).", "r²SCAN+rVV10 single point on a slab in our DFT code, with a search for lower electronic states, 2 runs (88 to 100 atoms): 158 to 256 s each on 16 vCPUs (AMD EPYC, Intel Xeon).", "optB88-vdW single point on a slab in our DFT code, with a search for lower electronic states, 2 runs (88 to 100 atoms): 54 to 58 s each on 16 vCPUs (AMD EPYC).", "RPBE single point on a slab in our DFT code, with a search for lower electronic states, 2 runs (88 to 100 atoms): 42 to 104 s each on 16 vCPUs (AMD EPYC, Intel Xeon).", "rev-vdW-DF2 force constants of an adsorbate by finite differences in our DFT code, 2 runs (100 atoms): 1,116 to 1,182 s each on 16 vCPUs (Intel Xeon)."]}